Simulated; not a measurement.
{"formula": "K2PuSnTe4", "space_group": "P2/m", "property": "orbital make-up of the electronic states", "method": {"name": "r²SCAN+rVV10, with Löwdin's projections of the states", "program": "our DFT code", "known_error": "In our tests on 61 crystals, our DFT code and VASP agreed within 0.05 eV on a centre and 1 point on a share nine times in ten, but another choice of orbitals often changes a share by 10 to 60% of itself, and typically moves a centre by 0.1 eV, or by 0.3 for an early metal's d and 0.7 for a metal's p."}, "notes": ["Our DFT code projects the states on free atoms' orbitals, made orthogonal by Löwdin's method, and our own script averages over energy, so counts and shares are approximate.", "A shell's centre is the mean energy of the middle 80% of its filled states, over all its element's atoms, and its marks are the means around their 10% and 90% points. Its count includes its share of the bonds, so a formally empty shell has one too.", "In reality the 5f states of Pu are much changed by spin–orbit coupling and by correlation, which are left out, so their figures are only a rough guide.", "Densities of states are of both spins, and are converged to about 5%, except beside narrow peaks and in dips. Those at the Fermi level are averaged over about 0.1 eV, so beside a steep edge they take in its tail.", "The empty d shell of K isn't projected on, though those of Ca, Sr and Ba are. So the other atoms' figures take in part of that weight, and can read up to about a fifth higher than they would beside one of those three.", "The rest of the states lies in shells that aren't named, such as most elements' outer s, or in no orbital, as between the atoms. Most metals' empty p shells aren't projected on, so their neighbours' counts and shares take in part of that weight.", "The d shell of Pu is wide enough to take in part of the neighbours' states, so its weight in the filled states and at the Fermi level can be too high.", "These states are calculated without spin–orbit coupling, which would split Sn 5p and Te 5p.", "The remaining notes are on the crystal's structure and ground state.", "A partly filled 5f shell has several states in r²SCAN, and a calculation can end in one that is up to 0.1 eV per atom above the lowest, with another gap and another ranking of the magnetic orders. In our tests, r²SCAN's volumes for metals with moments on plutonium ran from 6% too small to 10% too large.", "The ground state's moments on plutonium are the spins alone, without the orbital moments that spin–orbit coupling brings. The real moments on plutonium, and their order, may be quite different, and in many such metals they vanish.", "DFT can miss strong correlation in the 5f bands of plutonium, so the real states at the Fermi level may be quite different.", "r²SCAN+rVV10 can give a metal moments that are too large, or that the real one lacks, and can choose the wrong order."], "caution": "The crystal's structure or ground state is in some doubt; see the notes after the results.", "structure": {"cell": {"a": 7.884, "b": 4.505, "c": 8.471, "beta": 107.65}, "sites": [["K", "1a", 0, 0, 0], ["K", "1e", 0.5, 0.5, 0], ["Pu", "1f", 0, 0.5, 0.5], ["Sn", "1g", 0.5, 0, 0.5], ["Te", "2m", 0.239, 0, 0.7109], ["Te", "2n", 0.2642, 0.5, 0.2914]], "relaxed_in": "r²SCAN+rVV10", "starting_structure": "a calculated one from the Alexandria database"}, "values": {"filled_shells": {"K 3p": {"electrons_per_atom": 6.0, "centre_eV": -14.21, "lower_mark_eV": -14.3, "upper_mark_eV": -14.1}, "Pu 6d": {"electrons_per_atom": 2.2, "centre_eV": null, "lower_mark_eV": null, "upper_mark_eV": -1.0}, "Pu 5f": {"electrons_per_atom": 5.3, "centre_eV": -0.92, "lower_mark_eV": -1.8, "upper_mark_eV": -0.4}, "Sn 5s": {"electrons_per_atom": 1.7, "centre_eV": -6.11, "lower_mark_eV": -9.7, "upper_mark_eV": -0.5}, "Sn 5p": {"electrons_per_atom": 2.0, "centre_eV": null, "lower_mark_eV": null, "upper_mark_eV": -2.0}, "Te 5s": {"electrons_per_atom": 1.7, "centre_eV": -10.57, "lower_mark_eV": -11.2, "upper_mark_eV": -9.0}, "Te 5p": {"electrons_per_atom": 4.6, "centre_eV": -2.0, "lower_mark_eV": -3.6, "upper_mark_eV": -0.9}}, "states_at_the_fermi_level_per_eV_per_atom": 0.6, "mean_states_per_eV_per_atom_in_ranges_from_the_fermi_level": {"−1.5 to 0 eV": 0.98, "−0.3 to 0 eV": 0.29, "0 to 0.3 eV": 0.41, "0 to 1.5 eV": 0.25}, "shares_at_the_fermi_level_percent": {"Te 5p": 55, "Sn 5s": 18, "Pu 5f": 15, "Pu 6d": 7, "Sn 5p": 1, "the rest": 3}, "states_at_the_fermi_level_per_eV_per_atom_of_its_element": {"Pu 6d": 0.36, "Pu 5f": 0.72, "Sn 5s": 0.87, "Sn 5p": 0.046, "Te 5s": 0.005, "Te 5p": 0.67}}, "ground_state": {"method": "r²SCAN+rVV10", "program": "our DFT code", "energy_above_hull_meV_per_atom": 41, "magnetic_order": "antiferromagnetic", "kind_of_order_is_decided_in_this_method": false}, "notes_on_the_results": {"notes": ["Part of Pu 6d lies far down, among the s bands, which pull its lower mark down to −10.6 eV, and can pull its centre too, which comes out at −3.62 eV, so neither is given as a value.", "Part of Sn 5p lies far down, among the s bands, which pull its lower mark down to −10.6 eV, and can pull its centre too, which comes out at −3.81 eV, so neither is given as a value.", "Energies are from the Fermi level, and states are counted down to −12 eV, or −17 for K 3p, Pu 6d, Sn 5s, Sn 5p, Te 5s and Te 5p. A shell may have gaps between its marks, so its centre is a mean and needn't be a level. Weight in a distant band can pull a mark far out, and the centre too.", "Within 1.5 eV of the Fermi level the density of states, per eV and atom and averaged over about 0.1 eV, is highest (1.66) at −1.40 eV. It stays above half of that from −2.18 to −0.98 eV, which reaches beyond those 1.5 eV. Unaveraged, it is under 0.002, as in a gap or a very light band, from about +0.93 to +1.63 eV.", "The remaining notes are on the crystal's structure and ground state.", "The magnetic order is undecided, since the lowest states are too close to rank with confidence.", "Spin–orbit coupling takes the ground state's density of states at the Fermi level from 0.60 to 0.41 per eV per atom. So large a change may come from a sharp peak, and is then unreliable."]}, "run_times": {"this_property": ["Our DFT code, r²SCAN+rVV10 single point with density of states, with its SCF unconverged (16 atoms, 120 k-points, 600-point k-mesh for the density of states, spin-polarised): 7.5 min on 16 vCPUs (Intel Xeon).", "Our DFT code, r²SCAN+rVV10 single point with density of states (16 atoms, 120 k-points, 600-point k-mesh for the density of states, spin-polarised): 11 min on 32 vCPUs (Intel Xeon).", "Together these used 7.7 vCPU-hours."]}}